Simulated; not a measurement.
{"formula": "NaTl2BiF6", "space_group": "P2_1/c", "property": "electric field gradients and quadrupole couplings", "method": {"name": "r²SCAN", "program": "dft", "known_error": "In our tests on 74 crystals, 83 quadrupole couplings of various elements lay typically 10% from the measured ones, and within 25% four times in five, though small ones can be far off."}, "notes": ["The gradients are for atoms at rest. Vzz is the tensor's principal value of largest size. A coupling is the size of eQVzz/h, for the isotope's tabulated quadrupole moment Q (Stone, IAEA, INDC(NDS)-0833, 2021, and for Bi arXiv:2503.19488). A site's number counts its element's sites in the structure's order. The gradients are calculated with harder PAW data than usual, which can change the gradients at elements other than Bi by about a tenth.", "Spin–orbit coupling is left out, which can move the gradients at and beside Tl and Bi. In our tests it moved some heavy elements' by next to nothing, and Bi's in Bi₂Se₃ by over half.", "The remaining notes are on the crystal's structure and ground state.", "Without spin–orbit coupling, the gap in r²SCAN of a compound of Pb, Bi or Po can be far wider than the real one, as it is in PbTe and Bi₂Te₃.", "With spin–orbit coupling a gap in r²SCAN is usually too narrow, so it needn't be nearer the real one than the gap without."], "structure": {"cell": {"a": 6.385, "b": 6.297, "c": 10.9, "beta": 125.29}, "sites": [["Na", "2a", 0, 0, 0], ["Tl", "4e", 0.2357, 0.0113, 0.7484], ["Bi", "2d", 0.5, 0, 0.5], ["F", "4e", 0.1986, 0.2396, 0.4565], ["F", "4e", 0.2166, 0.741, 0.455], ["F", "4e", 0.3234, 0.0099, 0.2509]], "relaxed_in": "r²SCAN", "starting_structure": "a calculated one from the Alexandria database"}, "values": {"sites": {"Na": {"Vzz_1e21_V_per_m2": 0.189, "asymmetry": 0.4, "isotope": "23Na", "quadrupole_coupling_size_MHz": 0.476, "highest_NQR_line_MHz": 0.244}, "Tl": {"Vzz_1e21_V_per_m2": -3.14, "asymmetry": 0.35}, "Bi": {"Vzz_1e21_V_per_m2": -4.54, "asymmetry": 0.62, "Vzz_axis": "at 32° to its shortest bond (to F)", "isotope": "209Bi", "quadrupole_coupling_size_MHz": 46.3, "highest_NQR_line_MHz": 7.47}, "F1": {"Vzz_1e21_V_per_m2": 3.6, "asymmetry": 0.18}, "F2": {"Vzz_1e21_V_per_m2": 3.59, "asymmetry": 0.18}, "F3": {"Vzz_1e21_V_per_m2": 3.84, "asymmetry": 0.07}}}, "ground_state": {"method": "r²SCAN", "program": "dft", "energy_above_hull_meV_per_atom": 33, "magnetic_order": "none"}, "notes_on_the_results": {"notes": ["By Löwdin's projections, Bi's p orbital along the axis of Vzz holds 0.44 electrons, and the two across it 0.43 each on average. These counts move charge from anions to cations, so they compare only between sites with like neighbours, and to about 0.03 electron. In our tests an imbalance of under 0.2 electron followed the gradient poorly."]}, "run_times": {"this_property": ["r²SCAN single point with electric field gradients (20 atoms, 120 k-points, 800 eV cutoff): 51 s on 16 vCPUs (Intel Xeon).", "r²SCAN single point (20 atoms, 120 k-points): 19 s on 16 vCPUs (Intel Xeon).", "Together these used 19 vCPU-minutes."]}}